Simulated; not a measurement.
{"formula": "Na2Ti2As2O", "space_group": "I4/mmm", "property": "relaxed structure and ground state", "method": {"name": "PBE+D3", "program": "dft", "in_general": "The crystal is relaxed with density functional theory in a plane-wave PAW code, using PBE+D3, with spin. That is PBE, a GGA functional, with the D3(BJ) correction for dispersion forces. DFT starts from a learned potential's guess (PET-MAD or PET-OMat) where that lies near the starting structure, and from the starting structure too where the guess goes far. A few collinear magnetic orders are tried wherever a moment survives, and the relaxation keeps the starting symmetry unless such an order lowers it. All this is at 0 K, for perfectly ordered crystals, without zero-point energy, spin–orbit coupling or a Hubbard U.", "caveats": ["The ground state's runs didn't search the filling of the open d or f shell, so a state of lower energy, perhaps with a gap, may have been missed."]}, "values": {"volume_Å3_per_atom": 17.33, "density_g_per_cm3": 4.21, "formation_energy_eV_per_atom": -1.271, "band_gap_eV": 0.0, "magnetic_order": "antiferromagnetic", "net_spin_moment_μB_per_formula_unit": 0.0, "largest_atomic_spin_moment_μB": 0.3}, "structure": {"cell": {"a": 4.027, "c": 14.962}, "sites": [["Na", "4e", 0, 0, 0.1824], ["Ti", "4c", 0, 0.5, 0], ["As", "4e", 0, 0, 0.3795], ["O", "2a", 0, 0, 0]], "relaxed_in": "PBE+D3", "starting_structure": "a calculated one from the Materials Project", "before_relaxation": {"space_group": "I4/mmm", "cell": {"a": 4.07, "c": 15.477}, "sites": [["Na", "4e", 0, 0, 0.182], ["Ti", "4c", 0, 0.5, 0], ["As", "4e", 0, 0, 0.3825], ["O", "2a", 0, 0, 0]]}}, "notes_on_the_results": {"notes": ["Relaxed Na₂Ti₂As₂O: space group I4/mmm, 7 atoms in the primitive cell, 17.33 Å³ per atom, 4.21 g/cm³", "Neighbours: Na has 1 O at 2.73 Å and 5 As (1 at 2.95 and 4 at 2.99 Å) [NaOAs₅ octahedron, angles 72 to 108°]. Ti has 2 O at 2.01 Å (180° apart), 4 As at 2.70 Å and 4 Ti at 2.85 Å [TiO₂As₄ octahedron, angles 84 to 96°]. As has 4 Ti at 2.70 Å and 5 Na (1 at 2.95 and 4 at 2.99 Å). O has 4 Ti at 2.01 Å and 2 Na at 2.73 Å. The shortest Na–Ti distance is 3.39 Å and Na–Na 3.49 Å.", "Formation energy: −1.271 eV per atom, from bcc Na (space group Im-3m), ω-Ti (space group P6/mmm; PBE+D3 puts this form 15 meV per atom lower than hcp Ti), grey As (space group R-3m) and O₂ molecules.", "Magnetism: antiferromagnetic, with no net moment. Spins are opposed in half of the Ti–Ti pairs at 2.85 Å and in half at 4.03 Å. The spins form (101) layers 1.9 Å apart, two up and two down. The pairs that O bridges at over 140° are Ti–O–Ti at 4.03 Å (180°), half opposed. The moments within atomic spheres, whose radii are about 0.4 of each atom's shortest bond and so grow with it, are Ti ±0.30 and ±0.19 μB. A first search missed these moments, which only some starts reach. DFT often gives such a metal moments that the real one lacks, so these may not be real.", "This is the lowest state found from eight collinear starts. On the structure relaxed from parallel spins, rougher runs with fewer k-points give the states these energies in meV per Ti, by the share of Ti–Ti pairs that are opposed: this order (half at 2.84 Å and half at 4.02 Å), −4.5; parallel (0.1 μB on Ti), 0; no moments, +0.9. With each relaxed and with the full k-points, this state lies 6.4 meV per Ti below parallel spins.", "This order strains the crystal by up to 0.3% and shifts atoms by up to 0.02 Å, which is averaged out in the structure above.", "Band gap (PBE+D3): none, as the valence and conduction bands overlap, by at least 0.06 eV. The density of states at the Fermi level, averaged over about 0.1 eV, is 0.20 per eV per atom."]}, "run_times": {"this_calculation": ["The learned potential PET-MAD, first guess at the structure, which DFT may not use (7 atoms): 23 s on 4 vCPUs (AMD EPYC).", "PBE+D3 single point, 13 runs: from 3 s (7 atoms, 243 k-points, light settings) to 19 s (14 atoms, 144 k-points, spin-polarised, light settings) on 4 vCPUs, summing to 2.2 min.", "PBE+D3 single point, 3 runs (14 atoms, 144 k-points, spin-polarised, light settings): 8 to 13 s each on 16 vCPUs, summing to 32 s.", "PBE+D3 relaxation, 2 runs (7 atoms, 400 k-points, spin-polarised, 6 steps): 16 to 27 s each on 4 vCPUs.", "PBE+D3 relaxation, 3 runs (14 atoms, spin-polarised): from 14 s (160 k-points, 4 steps) to 23 s (400 k-points, 3 steps) on 16 vCPUs (AMD EPYC), summing to 58 s.", "PBE+D3 single point with band energies, 3 runs (14 atoms, 400 k-points, spin-polarised): from 21 s (bands at 55 k-points) to 93 s (bands at 239 k-points) on 16 vCPUs, summing to 2.2 min.", "s-dftd3, D3 dispersion energies at several volumes (7 atoms): 1 s on 4 vCPUs (AMD EPYC).", "Together these used 73 vCPU-minutes."]}}